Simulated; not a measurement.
{"formula": "HfTiC", "space_group": "P3m1", "property": "plasma frequency and Fermi velocity", "method": {"name": "r²SCAN", "program": "The DFT code and BoltzTraP2 26.3.1", "known_error": "In our tests on 28 metals, its plasma frequencies missed the measured ones by 13% in the median and were mostly too high, most of all in the magnets Fe and FeSn, at 1.7 and 2.6 times the measured."}, "notes": ["BoltzTraP2 interpolated the bands from 523 irreducible k-points. The sums over the Fermi surface are at 300 K, without spin–orbit coupling. The plasma frequency is Drude's, unscreened. All electrons are taken to have one mean free path λ, which isn't calculated. Correlations that make electrons heavier are left out."], "structure": {"cell": {"a": 3.181, "c": 5.106}, "sites": [["Hf", "1a", 0, 0, 0], ["Ti", "1b", "1/3", "2/3", 0.4722], ["C", "1c", "2/3", "1/3", 0.2571]], "relaxed_in": "r²SCAN", "starting_structure": "a calculated one from the Alexandria database"}, "values": {"plasma_frequency_eV": 3.58, "rms_fermi_velocity_1e5_m_per_s": 3.63, "resistivity_times_mean_free_path_1e-16_ohm_m2": 14.8, "lowest_plasma_frequency_eV": 2.57, "highest_plasma_frequency_eV": 3.99, "resistivity_times_mean_free_path_along_best_axis_1e-16_ohm_m2": 12.0, "resistivity_times_mean_free_path_along_worst_axis_1e-16_ohm_m2": 27.2}, "ground_state": {"method": "r²SCAN", "program": "dft", "energy_above_hull_meV_per_atom": 89, "magnetic_order": "none"}, "notes_on_the_results": {"notes": ["The plasma frequency is 3.99 eV in the ab plane and 2.57 along c, with a root mean square of 3.58. On their own k-mesh, these sums have 0.56 states per eV and atom at the Fermi level.", "The resistivity times λ is 12.0 × 10⁻¹⁶ Ω m² in the ab plane and 27.2 along c, with a harmonic mean of 14.8."]}, "run_times": {"this_property": ["r²SCAN single point with band energies, 3 runs (3 atoms, 1,176 k-points): from 13 s (bands at 202 k-points) to 20 s (bands at 523 k-points) on 4 vCPUs (AMD EPYC), summing to 48 s.", "BoltzTraP2, band interpolation and Boltzmann transport, 2 runs (3 atoms, 3 bands): 4 s (202 irreducible k-points) and 4 s (523 irreducible k-points) on 4 vCPUs (AMD EPYC).", "Together these used 3.7 vCPU-minutes."]}}